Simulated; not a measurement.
{"formula": "EuS", "space_group": "Fm-3m", "property": "the band gap in the modified Becke–Johnson potential, a semilocal stand-in for a hybrid", "method": {"name": "the mBJ potential, starting from the crystal as relaxed in r²SCAN+rVV10", "program": "VASP 6.6.1", "run_in": "mBJ", "in_general": "Tran and Blaha's potential (2009) is made for gaps. It is self-consistent on the ground state's structure and magnetic order, without spin–orbit coupling. In our tests against measured gaps, it erred by 0.2 eV without bias for 29 common s–p semiconductors, where r²SCAN was 0.55 too low. mBJ averaged 0.7 too low for wide-gap insulators, 0.4 for empty d shells and 1.3 for copper(I). Open d shells can be far off. VASP gives the potential and its levels, and our own scripts find the band edges.", "caveats": ["In an insulator, potentials of this kind put the f levels of Eu too near the Fermi level. So a real gap that involves them usually comes out too small, and is often missing where the shell holds electrons. With a partly filled shell mBJ's gap can also depend on the program. In our four tests, VASP and an all-electron code differed by 0.2 eV with Gd, and by 0.6 to 1.2 with Eu or Np, in both directions.", "The ground state's runs didn't search the filling of the open d or f shell, so a state of lower energy, perhaps with a gap, may have been missed.", "The authors of mBJ fitted its two parameters to the measured band gaps of 23 solids, and this crystal may have been among them."]}, "notes": ["In an insulator, potentials of this kind put the f levels of Eu too near the Fermi level. So a real gap that involves them usually comes out too small, and is often missing where the shell holds electrons. With a partly filled shell mBJ's gap can also depend on the program. In our four tests, VASP and an all-electron code differed by 0.2 eV with Gd, and by 0.6 to 1.2 with Eu or Np, in both directions."], "values": {"band_gap_in_mBJ_in_eV": 0, "excess_of_the_least_direct_gap_over_the_band_gap_in_mBJ_in_eV": null}, "structure": {"cell": {"a": 5.835}, "sites": [["Eu", "4a", 0, 0, 0], ["S", "4b", 0.5, 0.5, 0.5]], "relaxed_in": "r²SCAN+rVV10", "starting_structure": "a measured one from the Crystallography Open Database"}, "notes_on_the_results": {"notes": ["Band gap in mBJ, by VASP, on the structure and in the magnetic order that r²SCAN+rVV10 gave: none, as the valence and conduction bands overlap, by at least 0.47 eV. It keeps the ground state's symmetry and order of moments, so a gapped state with the orbitals or the charges ordered otherwise would be missed.", "The potential's strength c, which follows from the cell's mean of |∇ρ|/ρ, is 1.25. Becke and Johnson's own potential has c = 1.", "Band gap in r²SCAN+rVV10 itself, by our DFT code in the ground state: none, as the valence and conduction bands overlap, by at least 0.23 eV.", "Moments within atomic spheres in mBJ: Eu 6.70 μB (r²SCAN+rVV10 has 6.77)."]}, "run_times": {"this_calculation": ["VASP, mBJ ground state and band-edge search, including its r²SCAN start (2 atoms, 432 k-points, spin-polarised): 78 s on 16 vCPUs (AMD EPYC)."]}}